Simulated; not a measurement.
{"formula": "CaYPdAu", "space_group": "F-43m", "property": "relaxed structure and formation energy", "method": {"name": "r²SCAN", "program": "dft", "known_error": "On alloys and other crystals with few anions or none in our tests, it missed measured formation enthalpies by 0.05 eV per atom and volumes by 1.5% on average. Its competing phases and elements may have used any of our builds. Put on one zero, their energies agreed within 0.13 meV per atom in nine of ten, but about one magnetic run in fifty ended in another state."}, "notes": ["A learned potential took the relaxation's first steps, and DFT finished it. No distortion of lower symmetry was looked for, except any that an order of spins or orbitals brings, so the crystal may be unstable against one.", "The values with spin–orbit coupling rest on a further run, with no atom moved. All the others leave it out.", "The hull is built from a list of measured and predicted phases of these elements, in the same method. Most of those were relaxed by a learned potential and then loosely by DFT, which in a few left the potential's cell as it was.", "In our tests the cohesive energies of 22 transition metals missed by 0.4 eV per atom on average, and a compound carries its elements' errors in proportion.", "The states at the Fermi level are averaged over about 0.1 eV.", "Our list of phases has no other structure of this formula, so none was compared."], "structure": {"cell": {"a": 7.073}, "sites": [["Ca", "4a", 0, 0, 0], ["Y", "4b", 0.5, 0.5, 0.5], ["Pd", "4c", 0.25, 0.25, 0.25], ["Au", "4d", 0.75, 0.75, 0.75]], "relaxed_in": "r²SCAN", "before_relaxation": {"source": "a calculated one from the Alexandria database", "space_group": "F-43m", "cell": {"a": 7.127}, "sites": [["Ca", "4a", 0, 0, 0], ["Y", "4b", 0.5, 0.5, 0.5], ["Pd", "4c", 0.25, 0.25, 0.25], ["Au", "4d", 0.75, 0.75, 0.75]]}}, "values": {"formation_energy_eV_per_atom": -0.817, "energy_above_hull_meV_per_atom": 70, "cohesive_energy_eV_per_atom": 4.25, "band_gap_eV": 0.0, "states_at_fermi_level_per_eV_per_atom": 0.55, "unenhanced_sommerfeld_coefficient_mJ_per_K2_per_mol_of_atoms": 1.3, "density_g_per_cm3": 8.12, "volume_Å3_per_atom": 22.12, "magnetic_order": "none", "formation_energy_with_spin_orbit_eV_per_atom": -0.826, "band_gap_with_spin_orbit_eV": 0.0, "states_at_fermi_level_with_spin_orbit_per_eV_per_atom": 0.5, "dimensions_of_bonding": 3, "is_polar": false, "nearest_neighbours_Å": {"Ca–Au": 3.06, "Ca–Pd": 3.06, "Y–Pd": 3.06}, "neighbours": {"Ca": "4 Pd at 3.06 Å, 4 Au at 3.06 Å and 6 Y at 3.54 Å", "Y": "4 Pd at 3.06 Å, 4 Au at 3.06 Å and 6 Ca at 3.54 Å", "Pd": "4 Ca at 3.06 Å, 4 Y at 3.06 Å and 6 Au at 3.54 Å", "Au": "4 Ca at 3.06 Å, 4 Y at 3.06 Å and 6 Pd at 3.54 Å"}, "lowest_mixture_of_other_formulas": [{"formula": "CaAu", "space_group": "P2_1/m", "share_of_atoms": 0.5, "formation_energy_eV_per_atom": -0.853, "structure_is_by_analogy": true}, {"formula": "YPd", "space_group": "Cmcm", "share_of_atoms": 0.5, "formation_energy_eV_per_atom": -0.921, "structure_is_from": "the Materials Project"}], "energy_above_that_mixture_meV_per_atom": 70}, "notes_on_the_results": {"notes": ["The formation energy is relative to fcc Ca, hcp Y (ferromagnetic in r²SCAN, unlike the real metal; the moments lower that metal by about 40 meV per Y atom), fcc Pd (ferromagnetic in r²SCAN, unlike the real metal; the moments lower that metal by about 10 meV per Pd atom) and fcc Au.", "No lower state came from starting with parallel or opposed spins."]}, "run_times": {"relaxation_and_ground_state": ["The learned potential PET-MAD, first guess at the structure, which DFT may not use (4 atoms): 16 s on 4 vCPUs (Intel Xeon).", "r²SCAN single point, 9 runs: from 5 s (4 atoms, 7×7×7 k-mesh, light settings) to 25 s (8 atoms, 256 k-points, spin-polarised, light settings) on 4 vCPUs (Intel Xeon), summing to 91 s.", "r²SCAN relaxation, 2 runs (4 atoms, 4 steps): 7 s (432 k-points) and 16 s (13×13×13 k-mesh) on 4 vCPUs (Intel Xeon).", "r²SCAN single point with band energies (4 atoms, 8×8×8 k-mesh, bands at 96 k-points): 18 s on 4 vCPUs (Intel Xeon).", "r²SCAN single point with density of states (4 atoms, 12×12×12 k-mesh): 13 s on 4 vCPUs (Intel Xeon).", "r²SCAN+SOC single point with density of states (4 atoms, 12×12×12 k-mesh): 13 s on 16 vCPUs (Intel Xeon).", "Together these used 14 vCPU-minutes."]}}